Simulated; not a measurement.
{"material": "amorphous Nb₀.₈Si₀.₂O₁.₇₅N₀.₄₄ on 4H-SiC", "family": "amorphous insulators on GaN and silicon carbide", "design": {"channel": "4H-SiC", "host": "Nb", "guest": "Si", "share": 0.2, "nitrogen": 0.2}, "what": "one periodic stack of amorphous Nb₀.₈Si₀.₂O₁.₇₅N₀.₄₄ and 4H-SiC(0001), with two interfaces", "formula": "Nb24C120H24N16O60Si126", "method": "Quenched from the melt with the learned potential PET-MAD, and partly relaxed in r²SCAN with the channel's inner planes held. The barriers use this stack's line-up, HSE06 edges for the channel, and dielectric-dependent PBE0 edges for the vibrating glass. The channel is two mirrored halves, whose backs are capped with hydrogen and face each other across a gap.", "check_against_measurements": {"summary": "Barriers for holes were compared with 18 photoemission values from three groups, mostly of simple oxides on GaN. A change of insulator within one group's values was 0.63 eV off, against 1.03 eV for predicting no change, but among the metal oxides alone it was hardly better than predicting no change. Barriers for electrons failed the same check (1.6 eV off, no better than no change), and oxynitrides, the interface's own dipole and the other properties are unchecked.", "properties": {"barrier for holes": {"bar": "missed, with an error in a change of 0.63 eV, where 0.5 was allowed and predicting no change gives 1.03", "least_change_taken_as_resolved": "0.65 eV"}}, "failed": {"barrier for electrons": "an error in a change of 1.63 eV, against a bar of 0.50 and 1.60 for predicting no change"}}, "known_limit": "Against 12 measured cases on GaN and SiC, ten of this method's conduction edges were within about 0.8 eV, as often high as low. MgO's was about 3 eV too low, and that of an oxide of Al and Ti 1.5 eV too high. So a change in the barrier for electrons between insulators was no better than predicting none.", "caveats": ["By our own rule, a cell is partly crystallised if its cations' strongest Bragg peak is over half a perfect crystal's. Glassy ones have 0.15 to 0.4 of it, and some lie between.", "The hybrid's gaps of these glasses can miss those of real films by about 2 eV either way. Silica's is 9.9 eV against a measured 8.9 (Afanas'ev and Stesmans, 2000), and MgO's barriers on GaN are 2.3 eV for holes and 0.1 for electrons, against a measured 1.2 and 2.8 (Supardan and colleagues, 2019)."], "quench_ps": 13.8, "partly_crystallised": false, "strongest_bragg_peak_of_the_cations": 0.291, "barriers_ev": {"electrons": -0.206, "holes": 1.093}, "r2scan_gap_at_one_k_point_ev": 0.996, "largest_force_left_ev_angstrom": 0.109, "structure_from_learned_potential": {"lattice_angstrom": [[9.228, 5.328, 0.0], [-9.228, 5.328, 0.0], [0.0, 0.0, 46.454]], "sites_fractional": [["Si", 0.9957, 0.4953, 0.5878], ["Si", 0.1684, 0.8364, 0.5915], ["Si", 0.9943, 0.0014, 0.5938], ["Si", 0.1645, 0.3355, 0.5905], ["Si", 0.328, 0.668, 0.5903], ["Si", 0.3292, 0.1756, 0.5936], ["Si", 0.4993, 0.5068, 0.59], ["Si", 0.6665, 0.8385, 0.5894], ["Si", 0.501, 0.0066, 0.5912], ["Si", 0.6668, 0.3364, 0.5825], ["Si", 0.8347, 0.6679, 0.5929], ["Si", 0.8369, 0.1676, 0.5891], ["C", 0.1628, 0.6675, 0.5765], ["C", 0.3336, 0.0078, 0.5787], ["C", 0.1643, 0.1682, 0.5779], ["C", 0.3317, 0.503, 0.5766], ["C", 0.4962, 0.8358, 0.5772], ["C", 0.4984, 0.3367, 0.5776], ["C", 0.6683, 0.6696, 0.5777], ["C", 0.8319, 0.0011, 0.5751], ["C", 0.6686, 0.1698, 0.5764], ["C", 0.8327, 0.5032, 0.5756], ["C", 0.0006, 0.8355, 0.5788], ["C", 0.0007, 0.3327, 0.5751], ["Si", 0.1663, 0.6672, 0.5358], ["Si", 0.3325, 0.0015, 0.5369], ["Si", 0.1655, 0.166, 0.5369], ["Si", 0.3328, 0.5008, 0.5359], ["Si", 0.499, 0.8337, 0.5362], ["Si", 0.4986, 0.3334, 0.5355], ["Si", 0.6676, 0.6679, 0.5364], ["Si", 0.8339, 0.0002, 0.5356], ["Si", 0.667, 0.1663, 0.535], ["Si", 0.8338, 0.5015, 0.5348], ["Si", 1.0, 0.8342, 0.5371], ["Si", 0.0008, 0.3325, 0.5352], ["C", 0.1667, 0.5, 0.5223], ["C", 0.3333, 0.8333, 0.5223], ["C", 0.1667, 1.0, 0.5223], ["C", 0.3333, 0.3333, 0.5223], ["C", 0.5, 0.6667, 0.5223], ["C", 0.5, 0.1667, 0.5223], ["C", 0.6667, 0.5, 0.5223], ["C", 0.8333, 0.8333, 0.5223], ["C", 0.6667, 1.0, 0.5223], ["C", 0.8333, 0.3333, 0.5223], ["C", 0.0, 0.6667, 0.5223], ["C", 0.0, 0.1667, 0.5223], ["Si", 0.1667, 0.5, 0.4815], ["Si", 0.3333, 0.8333, 0.4815], ["Si", 0.1667, 1.0, 0.4815], ["Si", 0.3333, 0.3333, 0.4815], ["Si", 0.5, 0.6667, 0.4815], ["Si", 0.5, 0.1667, 0.4815], ["Si", 0.6667, 0.5, 0.4815], ["Si", 0.8333, 0.8333, 0.4815], ["Si", 0.6667, 1.0, 0.4815], ["Si", 0.8333, 0.3333, 0.4815], ["Si", 0.0, 0.6667, 0.4815], ["Si", 0.0, 0.1667, 0.4815], ["C", 0.1667, 0.6667, 0.4679], ["C", 0.3333, 0.0, 0.4679], ["C", 0.1667, 0.1667, 0.4679], ["C", 0.3333, 0.5, 0.4679], ["C", 0.5, 0.8333, 0.4679], ["C", 0.5, 0.3333, 0.4679], ["C", 0.6667, 0.6667, 0.4679], ["C", 0.8333, 0.0, 0.4679], ["C", 0.6667, 0.1667, 0.4679], ["C", 0.8333, 0.5, 0.4679], ["C", 0.0, 0.8333, 0.4679], ["C", 0.0, 0.3333, 0.4679], ["Si", 0.1667, 0.6667, 0.4273], ["Si", 0.3333, 0.0, 0.4273], ["Si", 0.1667, 0.1667, 0.4273], ["Si", 0.3333, 0.5, 0.4273], ["Si", 0.5, 0.8333, 0.4273], ["Si", 0.5, 0.3333, 0.4273], ["Si", 0.6667, 0.6667, 0.4273], ["Si", 0.8333, 0.0, 0.4273], ["Si", 0.6667, 0.1667, 0.4273], ["Si", 0.8333, 0.5, 0.4273], ["Si", 0.0, 0.8333, 0.4273], ["Si", 0.0, 0.3333, 0.4273], ["C", 1.0, 0.5, 0.4139], ["C", 0.1667, 0.8333, 0.4139], ["C", 0.0, 0.0, 0.4139], ["C", 0.1667, 0.3333, 0.4139], ["C", 0.3333, 0.6667, 0.4139], ["C", 0.3333, 0.1667, 0.4139], ["C", 0.5, 0.5, 0.4139], ["C", 0.6667, 0.8333, 0.4139], ["C", 0.5, 1.0, 0.4139], ["C", 0.6667, 0.3333, 0.4139], ["C", 0.8333, 0.6667, 0.4139], ["C", 0.8333, 0.1667, 0.4139], ["Si", 1.0, 0.5, 0.3731], ["Si", 0.1667, 0.8333, 0.3731], ["Si", 0.0, 0.0, 0.3731], ["Si", 0.1667, 0.3333, 0.3731], ["Si", 0.3333, 0.6667, 0.3731], ["Si", 0.3333, 0.1667, 0.3731], ["Si", 0.5, 0.5, 0.3731], ["Si", 0.6667, 0.8333, 0.3731], ["Si", 0.5, 1.0, 0.3731], ["Si", 0.6667, 0.3333, 0.3731], ["Si", 0.8333, 0.6667, 0.3731], ["Si", 0.8333, 0.1667, 0.3731], ["C", 0.1667, 0.6667, 0.3595], ["C", 0.3333, 0.0, 0.3595], ["C", 0.1667, 0.1667, 0.3595], ["C", 0.3333, 0.5, 0.3595], ["C", 0.5, 0.8333, 0.3595], ["C", 0.5, 0.3333, 0.3595], ["C", 0.6667, 0.6667, 0.3595], ["C", 0.8333, 0.0, 0.3595], ["C", 0.6667, 0.1667, 0.3595], ["C", 0.8333, 0.5, 0.3595], ["C", 0.0, 0.8333, 0.3595], ["C", 0.0, 0.3333, 0.3595], ["H", 0.1667, 0.6667, 0.3365], ["H", 0.3333, 0.0, 0.3365], ["H", 0.1667, 0.1667, 0.3365], ["H", 0.3333, 0.5, 0.3365], ["H", 0.5, 0.8333, 0.3365], ["H", 0.5, 0.3333, 0.3365], ["H", 0.6667, 0.6667, 0.3365], ["H", 0.8333, 0.0, 0.3365], ["H", 0.6667, 0.1667, 0.3365], ["H", 0.8333, 0.5, 0.3365], ["H", 0.0, 0.8333, 0.3365], ["H", 0.0, 0.3333, 0.3365], ["Si", 0.0002, 0.5015, 0.0013], ["Si", 0.1673, 0.8328, 0.0011], ["Si", 0.0015, 0.0036, 0.0019], ["Si", 0.169, 0.3358, 0.0007], ["Si", 0.334, 0.6763, 0.9986], ["Si", 0.3306, 0.1608, 0.0016], ["Si", 0.4935, 0.4951, 0.9979], ["Si", 0.6696, 0.8353, 0.9998], ["Si", 0.5025, 0.001, 0.0003], ["Si", 0.6719, 0.3368, 0.9991], ["Si", 0.8361, 0.6642, 0.9993], ["Si", 0.836, 0.1672, 0.001], ["C", 0.1664, 0.6667, 0.0142], ["C", 0.335, 0.9981, 0.0147], ["C", 0.1686, 0.1694, 0.0148], ["C", 0.3344, 0.5057, 0.0126], ["C", 0.5039, 0.8352, 0.0134], ["C", 0.5006, 0.3323, 0.0121], ["C", 0.6654, 0.6638, 0.011], ["C", 0.8331, 1.0, 0.0146], ["C", 0.6691, 0.1692, 0.0129], ["C", 0.8338, 0.5003, 0.0146], ["C", 0.9996, 0.8336, 0.0134], ["C", 0.0016, 0.3342, 0.0135], ["Si", 0.1668, 0.6666, 0.0544], ["Si", 0.3337, 0.9995, 0.0547], ["Si", 0.167, 0.1673, 0.0548], ["Si", 0.3339, 0.5016, 0.0537], ["Si", 0.5006, 0.8334, 0.054], ["Si", 0.5004, 0.3335, 0.0536], ["Si", 0.666, 0.6658, 0.0533], ["Si", 0.8328, 0.9998, 0.0547], ["Si", 0.667, 0.1673, 0.054], ["Si", 0.8333, 0.5001, 0.0545], ["Si", 0.9997, 0.8329, 0.0542], ["Si", 0.0003, 0.3335, 0.0543], ["C", 0.1667, 0.5, 0.0676], ["C", 0.3333, 0.8333, 0.0676], ["C", 0.1667, 1.0, 0.0676], ["C", 0.3333, 0.3333, 0.0676], ["C", 0.5, 0.6667, 0.0676], ["C", 0.5, 0.1667, 0.0676], ["C", 0.6667, 0.5, 0.0676], ["C", 0.8333, 0.8333, 0.0676], ["C", 0.6667, 1.0, 0.0676], ["C", 0.8333, 0.3333, 0.0676], ["C", 0.0, 0.6667, 0.0676], ["C", 0.0, 0.1667, 0.0676], ["Si", 0.1667, 0.5, 0.1084], ["Si", 0.3333, 0.8333, 0.1084], ["Si", 0.1667, 1.0, 0.1084], ["Si", 0.3333, 0.3333, 0.1084], ["Si", 0.5, 0.6667, 0.1084], ["Si", 0.5, 0.1667, 0.1084], ["Si", 0.6667, 0.5, 0.1084], ["Si", 0.8333, 0.8333, 0.1084], ["Si", 0.6667, 1.0, 0.1084], ["Si", 0.8333, 0.3333, 0.1084], ["Si", 0.0, 0.6667, 0.1084], ["Si", 0.0, 0.1667, 0.1084], ["C", 0.1667, 0.6667, 0.122], ["C", 0.3333, 0.0, 0.122], ["C", 0.1667, 0.1667, 0.122], ["C", 0.3333, 0.5, 0.122], ["C", 0.5, 0.8333, 0.122], ["C", 0.5, 0.3333, 0.122], ["C", 0.6667, 0.6667, 0.122], ["C", 0.8333, 0.0, 0.122], ["C", 0.6667, 0.1667, 0.122], ["C", 0.8333, 0.5, 0.122], ["C", 0.0, 0.8333, 0.122], ["C", 0.0, 0.3333, 0.122], ["Si", 0.1667, 0.6667, 0.1626], ["Si", 0.3333, 0.0, 0.1626], ["Si", 0.1667, 0.1667, 0.1626], ["Si", 0.3333, 0.5, 0.1626], ["Si", 0.5, 0.8333, 0.1626], ["Si", 0.5, 0.3333, 0.1626], ["Si", 0.6667, 0.6667, 0.1626], ["Si", 0.8333, 0.0, 0.1626], ["Si", 0.6667, 0.1667, 0.1626], ["Si", 0.8333, 0.5, 0.1626], ["Si", 0.0, 0.8333, 0.1626], ["Si", 0.0, 0.3333, 0.1626], ["C", 1.0, 0.5, 0.176], ["C", 0.1667, 0.8333, 0.176], ["C", 0.0, 0.0, 0.176], ["C", 0.1667, 0.3333, 0.176], ["C", 0.3333, 0.6667, 0.176], ["C", 0.3333, 0.1667, 0.176], ["C", 0.5, 0.5, 0.176], ["C", 0.6667, 0.8333, 0.176], ["C", 0.5, 1.0, 0.176], ["C", 0.6667, 0.3333, 0.176], ["C", 0.8333, 0.6667, 0.176], ["C", 0.8333, 0.1667, 0.176], ["Si", 1.0, 0.5, 0.2168], ["Si", 0.1667, 0.8333, 0.2168], ["Si", 0.0, 0.0, 0.2168], ["Si", 0.1667, 0.3333, 0.2168], ["Si", 0.3333, 0.6667, 0.2168], ["Si", 0.3333, 0.1667, 0.2168], ["Si", 0.5, 0.5, 0.2168], ["Si", 0.6667, 0.8333, 0.2168], ["Si", 0.5, 1.0, 0.2168], ["Si", 0.6667, 0.3333, 0.2168], ["Si", 0.8333, 0.6667, 0.2168], ["Si", 0.8333, 0.1667, 0.2168], ["C", 0.1667, 0.6667, 0.2304], ["C", 0.3333, 0.0, 0.2304], ["C", 0.1667, 0.1667, 0.2304], ["C", 0.3333, 0.5, 0.2304], ["C", 0.5, 0.8333, 0.2304], ["C", 0.5, 0.3333, 0.2304], ["C", 0.6667, 0.6667, 0.2304], ["C", 0.8333, 0.0, 0.2304], ["C", 0.6667, 0.1667, 0.2304], ["C", 0.8333, 0.5, 0.2304], ["C", 0.0, 0.8333, 0.2304], ["C", 0.0, 0.3333, 0.2304], ["H", 0.1667, 0.6667, 0.2534], ["H", 0.3333, 0.0, 0.2534], ["H", 0.1667, 0.1667, 0.2534], ["H", 0.3333, 0.5, 0.2534], ["H", 0.5, 0.8333, 0.2534], ["H", 0.5, 0.3333, 0.2534], ["H", 0.6667, 0.6667, 0.2534], ["H", 0.8333, 0.0, 0.2534], ["H", 0.6667, 0.1667, 0.2534], ["H", 0.8333, 0.5, 0.2534], ["H", 0.0, 0.8333, 0.2534], ["H", 0.0, 0.3333, 0.2534], ["Nb", 0.6387, 0.1526, 0.8947], ["O", 0.3734, 0.8281, 0.6709], ["O", 0.2889, 0.8384, 0.845], ["N", 0.9706, 0.0012, 0.6293], ["O", 0.5743, 0.7867, 0.8443], ["Nb", 0.3397, 0.3783, 0.6524], ["O", 0.8273, 0.8249, 0.8685], ["O", 0.1726, 0.8338, 0.9661], ["O", 0.138, 0.0001, 0.8641], ["Nb", 0.9041, 0.6439, 0.6653], ["O", 0.7294, 0.3559, 0.9058], ["O", 0.2759, 0.2573, 0.9226], ["O", 0.7267, 0.1567, 0.7326], ["O", 0.2047, 0.5416, 0.8627], ["Si", 0.2427, 0.7429, 0.6474], ["O", 0.3118, 0.5088, 0.9202], ["O", 0.0734, 0.2901, 0.7399], ["O", 0.2287, 0.0581, 0.7426], ["O", 0.5397, 0.1311, 0.6896], ["O", 0.5653, 0.3272, 0.7276], ["N", 0.6018, 0.0868, 0.8544], ["O", 0.7374, 0.5016, 0.6897], ["N", 0.8403, 0.6398, 0.6291], ["Nb", 0.5634, 0.5014, 0.7083], ["O", 0.6894, 0.1525, 0.7873], ["O", 0.844, 0.1593, 0.9655], ["O", 0.8576, 0.6401, 0.909], ["O", 0.9683, 0.456, 0.6214], ["Si", 0.5625, 0.007, 0.7704], ["Nb", 0.0313, 0.9042, 0.714], ["Si", 0.8887, 0.7573, 0.7862], ["Nb", 0.8521, 0.5013, 0.9396], ["O", 0.697, 0.3553, 0.9638], ["Nb", 0.8062, 0.2051, 0.8248], ["O", 0.4712, 0.0662, 0.914], ["Si", 0.8211, 0.0016, 0.6381], ["O", 0.4626, 0.4701, 0.9627], ["O", 0.8908, 0.9635, 0.7179], ["Nb", 0.2232, 0.4475, 0.7201], ["N", 0.7314, 0.7689, 0.7895], ["Nb", 0.1585, 0.0672, 0.9371], ["N", 0.5234, 0.032, 0.6276], ["Nb", 0.7542, 0.3275, 0.7125], ["O", 0.165, 0.9166, 0.9174], ["O", 0.1681, 0.352, 0.6264], ["Nb", 0.8613, 0.5123, 0.8716], ["O", 0.3085, 0.666, 0.6258], ["Nb", 0.9811, 0.8275, 0.8883], ["N", 0.9625, 0.8409, 0.8179], ["Nb", 0.7558, 0.8643, 0.7498], ["Nb", 0.4803, 0.8954, 0.8389], ["O", 0.9537, 0.3249, 0.7977], ["N", 0.0182, 0.7136, 0.8625], ["O", 0.971, 0.0064, 0.9137], ["N", 0.1996, 0.4152, 0.6793], ["Nb", 0.8961, 0.2416, 0.7593], ["Nb", 0.5574, 0.9965, 0.6635], ["O", 0.9892, 0.5006, 0.9661], ["Nb", 0.2028, 0.5757, 0.8989], ["O", 0.3338, 0.7108, 0.9645], ["O", 0.8634, 0.058, 0.7682], ["Nb", 0.8337, 0.0101, 0.9416], ["Si", 0.3153, 0.3992, 0.9426], ["O", 0.27, 0.032, 0.8017], ["O", 0.3315, 0.2185, 0.6281], ["O", 0.8359, 0.1561, 0.6243], ["O", 0.7427, 0.0713, 0.9116], ["O", 0.302, 0.1321, 0.9671], ["N", 0.839, 0.0545, 0.8316], ["O", 0.4997, 0.997, 0.9653], ["O", 0.6725, 0.8595, 0.6243], ["N", 0.8932, 0.4222, 0.7415], ["O", 0.4817, 0.9092, 0.7994], ["N", 0.8735, 0.3349, 0.6803], ["O", 0.9036, 0.6166, 0.7805], ["O", 0.4965, 0.5518, 0.6765], ["O", 0.8433, 0.6458, 0.9643], ["N", 0.3726, 0.2893, 0.6881], ["O", 0.9318, 0.8215, 0.6779], ["O", 0.4819, 0.5024, 0.6249], ["Nb", 0.0359, 0.4216, 0.6574], ["O", 0.1911, 0.8346, 0.6269], ["N", 0.0061, 0.7126, 0.7187], ["Nb", 0.7743, 0.8547, 0.8297], ["O", 0.9546, 0.862, 0.7577], ["O", 0.7393, 0.0011, 0.6688], ["N", 0.9993, 0.0166, 0.9654], ["O", 0.1786, 0.3381, 0.9654], ["Nb", 0.3817, 0.1469, 0.7074], ["Nb", 0.3354, 0.8738, 0.9395], ["O", 0.6725, 0.6785, 0.7283], ["O", 0.2126, 0.9923, 0.6915], ["N", 0.3317, 0.7763, 0.907], ["Nb", 0.1504, 0.904, 0.8332], ["O", 0.7171, 0.5029, 0.8534], ["O", 0.3954, 0.4702, 0.7336], ["O", 0.4424, 0.0405, 0.7564], ["N", 0.0896, 0.6239, 0.6658], ["O", 0.1962, 0.5925, 0.7358], ["Nb", 0.042, 0.6338, 0.7493], ["O", 0.6925, 0.855, 0.9638], ["Si", 0.2763, 0.9847, 0.7685], ["O", 0.1898, 0.8096, 0.77], ["O", 0.5926, 0.8948, 0.7521], ["O", 0.0033, 0.5101, 0.9112], ["O", 0.8657, 0.3421, 0.8559]]}, "structure_after_r2scan": {"lattice_angstrom": [[9.228, 5.328, 0.0], [-9.228, 5.328, 0.0], [0.0, 0.0, 46.454]], "sites_fractional": [["Si", 0.9956, 0.4923, 0.5874], ["Si", 0.1688, 0.8335, 0.5913], ["Si", 0.9941, 0.9984, 0.5935], ["Si", 0.1647, 0.3333, 0.5898], ["Si", 0.328, 0.6652, 0.5898], ["Si", 0.3285, 0.1716, 0.5926], ["Si", 0.4981, 0.5033, 0.5902], ["Si", 0.6658, 0.8358, 0.5892], ["Si", 0.5009, 0.0042, 0.5911], ["Si", 0.667, 0.3347, 0.5829], ["Si", 0.8349, 0.6646, 0.593], ["Si", 0.8372, 0.1659, 0.5888], ["C", 0.1627, 0.6651, 0.5762], ["C", 0.3334, 0.0049, 0.5783], ["C", 0.1636, 0.1657, 0.5774], ["C", 0.3321, 0.5011, 0.5763], ["C", 0.4961, 0.8336, 0.577], ["C", 0.4986, 0.3345, 0.5773], ["C", 0.6678, 0.6671, 0.578], ["C", 0.8315, 0.9988, 0.575], ["C", 0.6685, 0.168, 0.5764], ["C", 0.8326, 0.501, 0.5754], ["C", 0.0009, 0.8331, 0.5788], ["C", 0.0008, 0.3304, 0.5746], ["Si", 0.166, 0.6665, 0.5358], ["Si", 0.3325, 0.0009, 0.5368], ["Si", 0.1652, 0.1653, 0.5367], ["Si", 0.333, 0.5005, 0.5359], ["Si", 0.4989, 0.8333, 0.5362], ["Si", 0.4989, 0.3332, 0.5354], ["Si", 0.6675, 0.6673, 0.5366], ["Si", 0.8339, 0.9999, 0.5356], ["Si", 0.667, 0.1661, 0.5351], ["Si", 0.8336, 0.5011, 0.5348], ["Si", 1.0, 0.8336, 0.5372], ["Si", 0.0008, 0.3319, 0.535], ["C", 0.1667, 0.5, 0.5223], ["C", 0.3333, 0.8333, 0.5223], ["C", 0.1667, 1.0, 0.5223], ["C", 0.3333, 0.3333, 0.5223], ["C", 0.5, 0.6667, 0.5223], ["C", 0.5, 0.1667, 0.5223], ["C", 0.6667, 0.5, 0.5223], ["C", 0.8333, 0.8333, 0.5223], ["C", 0.6667, 1.0, 0.5223], ["C", 0.8333, 0.3333, 0.5223], ["C", 0.0, 0.6667, 0.5223], ["C", 0.0, 0.1667, 0.5223], ["Si", 0.1667, 0.5, 0.4815], ["Si", 0.3333, 0.8333, 0.4815], ["Si", 0.1667, 1.0, 0.4815], ["Si", 0.3333, 0.3333, 0.4815], ["Si", 0.5, 0.6667, 0.4815], ["Si", 0.5, 0.1667, 0.4815], ["Si", 0.6667, 0.5, 0.4815], ["Si", 0.8333, 0.8333, 0.4815], ["Si", 0.6667, 1.0, 0.4815], ["Si", 0.8333, 0.3333, 0.4815], ["Si", 0.0, 0.6667, 0.4815], ["Si", 0.0, 0.1667, 0.4815], ["C", 0.1667, 0.6667, 0.4679], ["C", 0.3333, 0.0, 0.4679], ["C", 0.1667, 0.1667, 0.4679], ["C", 0.3333, 0.5, 0.4679], ["C", 0.5, 0.8333, 0.4679], ["C", 0.5, 0.3333, 0.4679], ["C", 0.6667, 0.6667, 0.4679], ["C", 0.8333, 0.0, 0.4679], ["C", 0.6667, 0.1667, 0.4679], ["C", 0.8333, 0.5, 0.4679], ["C", 0.0, 0.8333, 0.4679], ["C", 0.0, 0.3333, 0.4679], ["Si", 0.1667, 0.6667, 0.4273], ["Si", 0.3333, 0.0, 0.4273], ["Si", 0.1667, 0.1667, 0.4273], ["Si", 0.3333, 0.5, 0.4273], ["Si", 0.5, 0.8333, 0.4273], ["Si", 0.5, 0.3333, 0.4273], ["Si", 0.6667, 0.6667, 0.4273], ["Si", 0.8333, 0.0, 0.4273], ["Si", 0.6667, 0.1667, 0.4273], ["Si", 0.8333, 0.5, 0.4273], ["Si", 0.0, 0.8333, 0.4273], ["Si", 0.0, 0.3333, 0.4273], ["C", 1.0, 0.5, 0.4139], ["C", 0.1667, 0.8333, 0.4139], ["C", 0.0, 0.0, 0.4139], ["C", 0.1667, 0.3333, 0.4139], ["C", 0.3333, 0.6667, 0.4139], ["C", 0.3333, 0.1667, 0.4139], ["C", 0.5, 0.5, 0.4139], ["C", 0.6667, 0.8333, 0.4139], ["C", 0.5, 1.0, 0.4139], ["C", 0.6667, 0.3333, 0.4139], ["C", 0.8333, 0.6667, 0.4139], ["C", 0.8333, 0.1667, 0.4139], ["Si", 1.0, 0.5, 0.3731], ["Si", 0.1667, 0.8333, 0.3731], ["Si", 0.0, 0.0, 0.3731], ["Si", 0.1667, 0.3333, 0.3731], ["Si", 0.3333, 0.6667, 0.3731], ["Si", 0.3333, 0.1667, 0.3731], ["Si", 0.5, 0.5, 0.3731], ["Si", 0.6667, 0.8333, 0.3731], ["Si", 0.5, 1.0, 0.3731], ["Si", 0.6667, 0.3333, 0.3731], ["Si", 0.8333, 0.6667, 0.3731], ["Si", 0.8333, 0.1667, 0.3731], ["C", 0.1667, 0.6667, 0.3595], ["C", 0.3333, 0.0, 0.3595], ["C", 0.1667, 0.1667, 0.3595], ["C", 0.3333, 0.5, 0.3595], ["C", 0.5, 0.8333, 0.3595], ["C", 0.5, 0.3333, 0.3595], ["C", 0.6667, 0.6667, 0.3595], ["C", 0.8333, 0.0, 0.3595], ["C", 0.6667, 0.1667, 0.3595], ["C", 0.8333, 0.5, 0.3595], ["C", 0.0, 0.8333, 0.3595], ["C", 0.0, 0.3333, 0.3595], ["H", 0.1667, 0.6667, 0.3365], ["H", 0.3333, 0.0, 0.3365], ["H", 0.1667, 0.1667, 0.3365], ["H", 0.3333, 0.5, 0.3365], ["H", 0.5, 0.8333, 0.3365], ["H", 0.5, 0.3333, 0.3365], ["H", 0.6667, 0.6667, 0.3365], ["H", 0.8333, 0.0, 0.3365], ["H", 0.6667, 0.1667, 0.3365], ["H", 0.8333, 0.5, 0.3365], ["H", 0.0, 0.8333, 0.3365], ["H", 0.0, 0.3333, 0.3365], ["Si", 0.9996, 0.5001, 0.0014], ["Si", 0.1675, 0.8341, 0.0006], ["Si", 0.0017, 0.0028, 0.002], ["Si", 0.1685, 0.3355, 0.0005], ["Si", 0.3329, 0.6746, 0.9985], ["Si", 0.3318, 0.1611, 0.0017], ["Si", 0.4923, 0.4926, 0.9977], ["Si", 0.669, 0.8336, 0.9995], ["Si", 0.5021, 0.9998, 0.9998], ["Si", 0.671, 0.3351, 0.9992], ["Si", 0.8354, 0.6628, 0.9991], ["Si", 0.8358, 0.1658, 0.0004], ["C", 0.1659, 0.6669, 0.0137], ["C", 0.3354, 0.9978, 0.0146], ["C", 0.169, 0.1695, 0.0146], ["C", 0.3342, 0.5049, 0.0124], ["C", 0.5033, 0.8338, 0.013], ["C", 0.5009, 0.3318, 0.0123], ["C", 0.6647, 0.6623, 0.0106], ["C", 0.8327, 0.9989, 0.0144], ["C", 0.6689, 0.1677, 0.0126], ["C", 0.8335, 0.4994, 0.0145], ["C", 0.9993, 0.8326, 0.0132], ["C", 0.001, 0.333, 0.0134], ["Si", 0.1667, 0.6667, 0.0542], ["Si", 0.3338, 0.9993, 0.0545], ["Si", 0.1671, 0.1673, 0.0547], ["Si", 0.3338, 0.5016, 0.0536], ["Si", 0.5006, 0.8331, 0.0538], ["Si", 0.5005, 0.3333, 0.0537], ["Si", 0.6658, 0.6654, 0.0531], ["Si", 0.8326, 0.9996, 0.0546], ["Si", 0.6669, 0.1669, 0.0538], ["Si", 0.8331, 0.4999, 0.0545], ["Si", 0.9997, 0.8326, 0.0541], ["Si", 0.0001, 0.3331, 0.0542], ["C", 0.1667, 0.5, 0.0676], ["C", 0.3333, 0.8333, 0.0676], ["C", 0.1667, 1.0, 0.0676], ["C", 0.3333, 0.3333, 0.0676], ["C", 0.5, 0.6667, 0.0676], ["C", 0.5, 0.1667, 0.0676], ["C", 0.6667, 0.5, 0.0676], ["C", 0.8333, 0.8333, 0.0676], ["C", 0.6667, 1.0, 0.0676], ["C", 0.8333, 0.3333, 0.0676], ["C", 0.0, 0.6667, 0.0676], ["C", 0.0, 0.1667, 0.0676], ["Si", 0.1667, 0.5, 0.1084], ["Si", 0.3333, 0.8333, 0.1084], ["Si", 0.1667, 1.0, 0.1084], ["Si", 0.3333, 0.3333, 0.1084], ["Si", 0.5, 0.6667, 0.1084], ["Si", 0.5, 0.1667, 0.1084], ["Si", 0.6667, 0.5, 0.1084], ["Si", 0.8333, 0.8333, 0.1084], ["Si", 0.6667, 1.0, 0.1084], ["Si", 0.8333, 0.3333, 0.1084], ["Si", 0.0, 0.6667, 0.1084], ["Si", 0.0, 0.1667, 0.1084], ["C", 0.1667, 0.6667, 0.122], ["C", 0.3333, 0.0, 0.122], ["C", 0.1667, 0.1667, 0.122], ["C", 0.3333, 0.5, 0.122], ["C", 0.5, 0.8333, 0.122], ["C", 0.5, 0.3333, 0.122], ["C", 0.6667, 0.6667, 0.122], ["C", 0.8333, 0.0, 0.122], ["C", 0.6667, 0.1667, 0.122], ["C", 0.8333, 0.5, 0.122], ["C", 0.0, 0.8333, 0.122], ["C", 0.0, 0.3333, 0.122], ["Si", 0.1667, 0.6667, 0.1626], ["Si", 0.3333, 0.0, 0.1626], ["Si", 0.1667, 0.1667, 0.1626], ["Si", 0.3333, 0.5, 0.1626], ["Si", 0.5, 0.8333, 0.1626], ["Si", 0.5, 0.3333, 0.1626], ["Si", 0.6667, 0.6667, 0.1626], ["Si", 0.8333, 0.0, 0.1626], ["Si", 0.6667, 0.1667, 0.1626], ["Si", 0.8333, 0.5, 0.1626], ["Si", 0.0, 0.8333, 0.1626], ["Si", 0.0, 0.3333, 0.1626], ["C", 1.0, 0.5, 0.176], ["C", 0.1667, 0.8333, 0.176], ["C", 0.0, 0.0, 0.176], ["C", 0.1667, 0.3333, 0.176], ["C", 0.3333, 0.6667, 0.176], ["C", 0.3333, 0.1667, 0.176], ["C", 0.5, 0.5, 0.176], ["C", 0.6667, 0.8333, 0.176], ["C", 0.5, 1.0, 0.176], ["C", 0.6667, 0.3333, 0.176], ["C", 0.8333, 0.6667, 0.176], ["C", 0.8333, 0.1667, 0.176], ["Si", 1.0, 0.5, 0.2168], ["Si", 0.1667, 0.8333, 0.2168], ["Si", 0.0, 0.0, 0.2168], ["Si", 0.1667, 0.3333, 0.2168], ["Si", 0.3333, 0.6667, 0.2168], ["Si", 0.3333, 0.1667, 0.2168], ["Si", 0.5, 0.5, 0.2168], ["Si", 0.6667, 0.8333, 0.2168], ["Si", 0.5, 1.0, 0.2168], ["Si", 0.6667, 0.3333, 0.2168], ["Si", 0.8333, 0.6667, 0.2168], ["Si", 0.8333, 0.1667, 0.2168], ["C", 0.1667, 0.6667, 0.2304], ["C", 0.3333, 0.0, 0.2304], ["C", 0.1667, 0.1667, 0.2304], ["C", 0.3333, 0.5, 0.2304], ["C", 0.5, 0.8333, 0.2304], ["C", 0.5, 0.3333, 0.2304], ["C", 0.6667, 0.6667, 0.2304], ["C", 0.8333, 0.0, 0.2304], ["C", 0.6667, 0.1667, 0.2304], ["C", 0.8333, 0.5, 0.2304], ["C", 0.0, 0.8333, 0.2304], ["C", 0.0, 0.3333, 0.2304], ["H", 0.1667, 0.6667, 0.2534], ["H", 0.3333, 0.0, 0.2534], ["H", 0.1667, 0.1667, 0.2534], ["H", 0.3333, 0.5, 0.2534], ["H", 0.5, 0.8333, 0.2534], ["H", 0.5, 0.3333, 0.2534], ["H", 0.6667, 0.6667, 0.2534], ["H", 0.8333, 0.0, 0.2534], ["H", 0.6667, 0.1667, 0.2534], ["H", 0.8333, 0.5, 0.2534], ["H", 0.0, 0.8333, 0.2534], ["H", 0.0, 0.3333, 0.2534], ["Nb", 0.6524, 0.1479, 0.8936], ["O", 0.3742, 0.8213, 0.6701], ["O", 0.2881, 0.8242, 0.8441], ["N", 0.9697, 0.9959, 0.6289], ["O", 0.5705, 0.7656, 0.8436], ["Nb", 0.3334, 0.3654, 0.6518], ["O", 0.8278, 0.8089, 0.8672], ["O", 0.1734, 0.8442, 0.9652], ["O", 0.13, 0.9884, 0.863], ["Nb", 0.8989, 0.6248, 0.6657], ["O", 0.7338, 0.3492, 0.906], ["O", 0.2609, 0.2408, 0.9232], ["O", 0.7227, 0.1439, 0.7317], ["O", 0.1922, 0.5319, 0.8638], ["Si", 0.2431, 0.7367, 0.6468], ["O", 0.3186, 0.4983, 0.9187], ["O", 0.0626, 0.2742, 0.7398], ["O", 0.2298, 0.053, 0.7431], ["O", 0.5405, 0.1252, 0.6892], ["O", 0.562, 0.3155, 0.7274], ["N", 0.6013, 0.0722, 0.8534], ["O", 0.7248, 0.4867, 0.689], ["N", 0.8406, 0.629, 0.629], ["Nb", 0.5575, 0.4922, 0.7086], ["O", 0.6867, 0.131, 0.7871], ["O", 0.8442, 0.1549, 0.9649], ["O", 0.8574, 0.6303, 0.9083], ["O", 0.9658, 0.4482, 0.6207], ["Si", 0.556, 0.9857, 0.7711], ["Nb", 0.0319, 0.8843, 0.7131], ["Si", 0.8867, 0.7386, 0.785], ["Nb", 0.8503, 0.4954, 0.9403], ["O", 0.6945, 0.3518, 0.9638], ["Nb", 0.8003, 0.1853, 0.826], ["O", 0.4841, 0.0567, 0.9123], ["Si", 0.8214, 0.9978, 0.6381], ["O", 0.4592, 0.4616, 0.9624], ["O", 0.8911, 0.9448, 0.7162], ["Nb", 0.215, 0.4243, 0.72], ["N", 0.7319, 0.7531, 0.7884], ["Nb", 0.1595, 0.0511, 0.9384], ["N", 0.5236, 0.0274, 0.6275], ["Nb", 0.7441, 0.3119, 0.712], ["O", 0.1725, 0.9114, 0.9154], ["O", 0.1678, 0.3475, 0.6255], ["Nb", 0.8702, 0.4999, 0.8721], ["O", 0.3081, 0.6602, 0.6251], ["Nb", 0.9801, 0.8175, 0.8887], ["N", 0.9597, 0.8199, 0.8168], ["Nb", 0.7615, 0.8602, 0.7492], ["Nb", 0.478, 0.8766, 0.8393], ["O", 0.9413, 0.3114, 0.7982], ["N", 0.0231, 0.7043, 0.8631], ["O", 0.9693, 0.9852, 0.9139], ["N", 0.1859, 0.3917, 0.6789], ["Nb", 0.8856, 0.2327, 0.7598], ["Nb", 0.5567, 0.9907, 0.6632], ["O", 0.989, 0.4974, 0.9661], ["Nb", 0.2037, 0.5668, 0.9002], ["O", 0.3286, 0.7061, 0.964], ["O", 0.8649, 0.0453, 0.7662], ["Nb", 0.8372, 0.0038, 0.9419], ["Si", 0.3111, 0.3887, 0.9427], ["O", 0.2636, 0.011, 0.8015], ["O", 0.3291, 0.2099, 0.6271], ["O", 0.8391, 0.1538, 0.624], ["O", 0.7557, 0.0651, 0.9099], ["O", 0.3092, 0.1354, 0.9671], ["N", 0.8324, 0.0327, 0.8288], ["O", 0.4997, 0.9946, 0.9648], ["O", 0.6726, 0.8568, 0.624], ["N", 0.8899, 0.4052, 0.7408], ["O", 0.4761, 0.8874, 0.7997], ["N", 0.8642, 0.3358, 0.6788], ["O", 0.9004, 0.5977, 0.7787], ["O", 0.4818, 0.5375, 0.6773], ["O", 0.8428, 0.6433, 0.9638], ["N", 0.3635, 0.2663, 0.6858], ["O", 0.9418, 0.8114, 0.6761], ["O", 0.4792, 0.4943, 0.6251], ["Nb", 0.031, 0.4111, 0.6567], ["O", 0.1952, 0.8307, 0.6263], ["N", 0.9957, 0.6881, 0.7167], ["Nb", 0.7684, 0.8317, 0.8289], ["O", 0.9513, 0.8426, 0.7563], ["O", 0.7406, 0.998, 0.6686], ["N", 0.0001, 0.0121, 0.9654], ["O", 0.1763, 0.3407, 0.9652], ["Nb", 0.3795, 0.1372, 0.7082], ["Nb", 0.338, 0.8681, 0.9391], ["O", 0.6664, 0.6672, 0.727], ["O", 0.2166, 0.9696, 0.6927], ["N", 0.3318, 0.7697, 0.9064], ["Nb", 0.1454, 0.8869, 0.8337], ["O", 0.7304, 0.4898, 0.8522], ["O", 0.3855, 0.4409, 0.7338], ["O", 0.4411, 0.0257, 0.7569], ["N", 0.0902, 0.6139, 0.6644], ["O", 0.1915, 0.5752, 0.7332], ["Nb", 0.0406, 0.6179, 0.7479], ["O", 0.6903, 0.8506, 0.9632], ["Si", 0.2745, 0.9735, 0.7682], ["O", 0.1868, 0.7982, 0.7661], ["O", 0.5911, 0.8811, 0.7516], ["O", 0.0063, 0.5053, 0.9122], ["O", 0.8612, 0.316, 0.8587]]}, "definitions": "The barrier for holes is the channel's valence edge less the insulator's, and that for electrons is the insulator's conduction edge less the channel's. By our own rule, the glass's valence edge passes over one filled level for every 20 anions, which in oxides usually puts it 0.2 to 0.7 eV under the highest, and with nitrogen can put it further. Its conduction edge passes over up to as many empty levels that are spread over fewer than ten atoms.", "run_times": ["r²SCAN and HSE06 on the channel's crystal (8 atoms): 8 s on 16 vCPUs (Intel Xeon).", "melt, quench and vibrations of the glass with PET-MAD, 6 runs (108 atoms): 2,073 to 2,268 s each on 4 vCPUs (AMD EPYC).", "r²SCAN relaxation of the glass in the DFT code, 6 runs (108 atoms): 486 to 886 s each on 16 vCPUs (AMD EPYC, Intel Xeon).", "levels of the glass in the DFT code, once with HSE06 and twice with dielectric-dependent PBE0, 6 runs (108 atoms): 306 to 888 s each on 16 vCPUs (AMD EPYC, Intel Xeon).", "melt and quench of the insulator on the channel with PET-MAD, 10 runs (274 atoms): 1,132 to 3,051 s each on 16 vCPUs (AMD EPYC).", "r²SCAN relaxation of the stack in the DFT code, 10 runs (370 atoms): 213 to 653 s each on 16 vCPUs (AMD EPYC, Intel Xeon)."]}